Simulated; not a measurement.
{"formula": "Ti6Ir7Al16", "space_group": "Fm-3m", "property": "phonon-limited electrical resistivity", "method": {"name": "An attempt at harmonic phonons and their coupling to the electrons by linear response in r²SCAN, without spin–orbit coupling", "program": "dft", "known_error": "In our tests, several metals that have been made had an imaginary phonon in PBEsol, and of the 48 that didn't, three had one in r²SCAN."}, "values": {"resistivity_300K_microohm_cm": null}, "structure": {"cell": {"a": 12.08}, "sites": [["Ti", "24e", 0.3226, 0, 0], ["Ir", "4a", 0, 0, 0], ["Ir", "24d", 0, 0.25, 0.25], ["Al", "32f", 0.1203, 0.1203, 0.1203], ["Al", "32f", 0.3417, 0.3417, 0.3417]], "relaxed_in": "r²SCAN", "starting_structure": "a calculated one from the Materials Project"}, "ground_state": {"method": "r²SCAN", "program": "dft", "energy_above_hull_meV_per_atom": 33, "magnetic_order": "none"}, "notes_on_the_results": {"notes": ["No value is given. In r²SCAN it has an imaginary harmonic phonon, of 9.6i meV at q = (1, 0, 0) in the reciprocal axes of the cell that is given. The crystal may distort, or be held by its atoms' own motion, or the functional may be wrong. In that phonon, Ti has 90% of the atoms' mean square displacement. Of the mean square motion between Ti and its nearest neighbours (Al), nearly all is across the bonds. Spin–orbit coupling is left out, which may matter with Ir."]}, "run_times": {"this_property": ["r²SCAN single point (29 atoms, 3×3×3 k-mesh): 12 s on 4 vCPUs (Intel Xeon).", "r²SCAN single point (29 atoms, 6×6×6 k-mesh): 16 s on 16 vCPUs (Intel Xeon).", "r²SCAN relaxation (29 atoms, 5×5×5 k-mesh, 2 steps): 11 s on 16 vCPUs (Intel Xeon).", "r²SCAN DFPT electron–phonon coupling with its ground state, Boltzmann resistivity and Eliashberg equations, stopped early after an imaginary phonon (29 atoms, 108 k-points, 4-point q-mesh): 3.1 min on 60 vCPUs (Intel Xeon).", "Together these used 3.2 vCPU-hours."]}}